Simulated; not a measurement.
{"formula": "Ta2NbRh", "space_group": "Fm-3m", "property": "orbital make-up of the electronic states", "method": {"name": "r²SCAN, with Löwdin's projections of the states", "program": "our DFT code", "known_error": "In our tests on 61 crystals, our DFT code and VASP agreed within 0.05 eV on a centre and 1 point on a share nine times in ten, but another choice of orbitals often changes a share by 10 to 60% of itself, and typically moves a centre by 0.1 eV, or by 0.3 for an early metal's d and 0.7 for a metal's p."}, "notes": ["Our DFT code projects the states on free atoms' orbitals, made orthogonal by Löwdin's method, and our own script averages over energy, so counts and shares are approximate.", "A shell's centre is the mean energy of the middle 80% of its filled states, over all its element's atoms, and its marks are the means around their 10% and 90% points. Its count includes its share of the bonds, so a formally empty shell has one too.", "Energies are from the Fermi level, and states are counted down to −12 eV, or −17 for Ta 5d and Nb 4d. A shell may have gaps between its marks, so its centre is a mean and needn't be a level. Weight in a distant band can pull a mark far out, and the centre too.", "Densities of states are of both spins, and are converged to about 5%, except beside narrow peaks and in dips. Those at the Fermi level are averaged over about 0.1 eV, so beside a steep edge they take in its tail.", "The rest of the states lies in shells that aren't named, such as most elements' outer s, or in no orbital, as between the atoms. Most metals' empty p shells aren't projected on, so their neighbours' counts and shares take in part of that weight.", "These states are calculated without spin–orbit coupling, which would split Ta 5d."], "values": {"filled_shells": {"Ta 5d": {"electrons_per_atom": 3.8, "centre_eV": -2.7, "lower_mark_eV": -4.9, "upper_mark_eV": -0.9}, "Nb 4d": {"electrons_per_atom": 4.6, "centre_eV": -2.11, "lower_mark_eV": -4.8, "upper_mark_eV": -0.7}, "Rh 4d": {"electrons_per_atom": 8.1, "centre_eV": -3.75, "lower_mark_eV": -4.9, "upper_mark_eV": -1.6}}, "states_at_the_fermi_level_per_eV_per_atom": 0.49, "mean_states_per_eV_per_atom_in_ranges_from_the_fermi_level": {"−1.5 to 0 eV": 0.85, "−0.3 to 0 eV": 0.26, "0 to 0.3 eV": 0.67, "0 to 1.5 eV": 0.97}, "shares_at_the_fermi_level_percent": {"Ta 5d": 43, "Rh 4d": 27, "Nb 4d": 15, "the rest": 14}, "states_at_the_fermi_level_per_eV_per_atom_of_its_element": {"Ta 5d": 0.42, "Nb 4d": 0.29, "Rh 4d": 0.54}}, "structure": {"cell": {"a": 6.432}, "sites": [["Ta", "8c", 0.25, 0.25, 0.25], ["Nb", "4a", 0, 0, 0], ["Rh", "4b", 0.5, 0.5, 0.5]], "relaxed_in": "r²SCAN", "starting_structure": "a calculated one from the Open Quantum Materials Database"}, "ground_state": {"method": "r²SCAN", "program": "our DFT code", "energy_above_hull_meV_per_atom": 56, "magnetic_order": "none"}, "notes_on_the_results": {"notes": ["Within 1.5 eV of the Fermi level the density of states, per eV and atom and averaged over about 0.1 eV, is highest (1.31) at +0.55 eV. Within 1.5 eV of the Fermi level it is lowest (0.18) at −0.25 eV.", "The remaining notes are on the crystal's structure and ground state.", "Another structure of this formula, one from OQMD in space group Ama2, lies 56 meV per atom below the crystal."]}, "run_times": {"this_property": ["Our DFT code, r²SCAN single point with density of states (4 atoms, 10×10×10 k-mesh, 18×18×18 k-mesh for the density of states): 21 s on 4 vCPUs (Intel Xeon)."]}}